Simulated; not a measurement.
{"formula": "AgBiO2", "space_group": "P2_1/m", "property": "Bader charges", "method": {"name": "r²SCAN+rVV10, with Bader's analysis of the density", "program": "our DFT code", "known_error": "In our tests on over 100 crystals, our DFT code's and VASP's mean charges of an element differed by 0.01 e in the median, and by about 0.3 e at most, in perchlorates, where our DFT code's match a calculation with all the electrons."}, "notes": ["A Bader charge is not an oxidation state: in a salt it's usually smaller, and in an alloy it also counts how the atoms share the space.", "Our own script averages the atoms' charges, and gives any maximum of the density on a bond between two like atoms of a non-metal or metalloid to those atoms.", "The values leave out spin–orbit coupling.", "The remaining notes are on the crystal's structure and ground state.", "r²SCAN+rVV10 puts Cu's and Ag's filled d levels too high, so such a compound's gap is typically 0.8 to 1.5 eV too narrow, and can close."], "caution": "The crystal's structure or ground state is in some doubt; see the notes after the results.", "values": {"mean_charges_e": {"Ag": 0.49, "Bi": 1.88, "O": -1.19}, "mean_basin_volumes_Å3": {"Ag": 22.9, "Bi": 20.6, "O": 13.0}}, "structure": {"cell": {"a": 6.559, "b": 3.518, "c": 6.711, "beta": 116.16}, "sites": [["Ag", "2e", 0.0282, 0.25, 0.1793], ["Bi", "2e", 0.4337, 0.25, 0.7368], ["O", "2e", 0.3775, 0.25, 0.3051], ["O", "2e", 0.6827, 0.25, 0.0783]], "relaxed_in": "r²SCAN+rVV10", "starting_structure": "a calculated one from the Materials Project"}, "ground_state": {"method": "r²SCAN+rVV10", "program": "our DFT code", "energy_above_hull_meV_per_atom": 26, "magnetic_order": "none"}, "notes_on_the_results": {"notes": ["The remaining notes are on the crystal's structure and ground state.", "Learned potentials relaxed some other structures of this formula and put them higher, and DFT didn't calculate them, so one may still be lower."]}, "run_times": {"this_property": ["Our DFT code, r²SCAN+rVV10 single point with Bader charges (8 atoms, 288 k-points): 23 s on 4 vCPUs (AMD EPYC)."]}}